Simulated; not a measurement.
{"formula": "Sr2Pd3ZnSn4", "space_group": "P-4m2", "property": "Bader charges", "method": {"name": "r²SCAN, with Bader's analysis of the density", "program": "our DFT code", "known_error": "In our tests on over 100 crystals, our DFT code's and VASP's mean charges of an element differed by 0.01 e in the median, and by about 0.3 e at most, in perchlorates, where our DFT code's match a calculation with all the electrons."}, "notes": ["Sites are numbered by element in the order of the structure's list, and are given only where an element's atoms differ by 0.05 e or more.", "A Bader charge is not an oxidation state: in a salt it's usually smaller, and in an alloy it also counts how the atoms share the space.", "Our own script averages the atoms' charges, and gives any maximum of the density on a bond between two like atoms of a non-metal or metalloid to those atoms.", "Electrons between the atoms, as in an electride, count as an atom's unless the density has a maximum there.", "The values leave out spin–orbit coupling."], "values": {"mean_charges_e": {"Sr": 1.41, "Pd": -0.93, "Zn": -0.07, "Sn": 0.01}, "charges_of_unlike_sites_e": {"Pd1": -0.8, "Pd2": -1.0, "Sn1": 0.2, "Sn2": 0.19, "Sn3": -0.18}, "mean_basin_volumes_Å3": {"Sr": 19.8, "Pd": 24.6, "Zn": 18.6, "Sn": 25.4}}, "structure": {"cell": {"a": 4.597, "c": 11.056}, "sites": [["Sr", "2g", 0, 0.5, 0.2452], ["Pd", "1a", 0, 0, 0], ["Pd", "2g", 0, 0.5, 0.6288], ["Zn", "1b", 0.5, 0.5, 0], ["Sn", "1c", 0.5, 0.5, 0.5], ["Sn", "1d", 0, 0, 0.5], ["Sn", "2g", 0, 0.5, 0.87]], "relaxed_in": "r²SCAN", "starting_structure": "a calculated one from the Alexandria database"}, "ground_state": {"method": "r²SCAN", "program": "our DFT code", "energy_above_hull_meV_per_atom": 29, "magnetic_order": "none"}, "run_times": {"this_property": ["Our DFT code, r²SCAN single point with Bader charges (10 atoms, 384 k-points): 46 s on 4 vCPUs (AMD EPYC)."]}}